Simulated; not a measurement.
{"formula": "Mg5CdS6", "space_group": "C2/m", "property": "phonon spectrum", "method": {"name": "harmonic phonons by finite displacements in r²SCAN", "program": "The DFT code for the forces and phonopy 4.13 for the interpolation, with our own scripts for the force constants and sums", "known_error": "In our tests of r²SCAN on insulators without moments, the highest optical frequency at Γ, without any longitudinal shift, was typically 1.3% from the measured one (91 crystals) and the entropy at 298 K 1.2% (62), with nine in ten within about 6 and 4%, but one soft polar mode was 30% too low."}, "notes": ["The force constants are from frozen waves at 6 distinct wavevectors, on a superlattice that is at least 12 Å across.", "The LO–TO splitting is from Born charges and ε∞ found by perturbation theory with r²SCAN.", "The optical frequencies at Γ are without the shift of the longitudinal modes.", "The sums over the modes are given whether or not the crystal survives to each temperature, and leave out anharmonicity and thermal expansion.", "An instability between the calculated wavevectors could be missed, as could a weak one to a uniform strain.", "The Debye temperature is that of a Debye spectrum with the same mean frequency, and can lie far from the usual one, which rests on the sound waves.", "The dispersion's lines are in the reciprocal axes of the conventional cell, and run from Γ up to the wave that doubles the primitive cell. A point with * is interpolated, which is least sure for the lowest branches, and can make a real mode imaginary. At ζ = 0 the longitudinal modes have their shift for that direction.", "Wavevectors q are in the reciprocal axes of the conventional cell. After ≡ comes the shortest equivalent one.", "The remaining notes are on the crystal's structure and ground state.", "The gap in r²SCAN is typically 20 to 30% too narrow, by our tests."], "values": {"has_imaginary_modes": false, "highest_frequency_cm-1": 391, "optical_frequencies_at_gamma_cm-1": [103, 109, 110, 166, 167, 167, 170, 175, 179, 180, 186, 193, 200, 208, 212, 213, 220, 222, 223, 240, 243, 249, 256, 258, 263, 271, 272, 274, 284, 289, 291, 309, 338], "highest_longitudinal_frequency_at_gamma_cm-1": 391, "frequencies_at_zone_boundary_cm-1": {"q = (1, 0, 0) ≡ (0, 1, 0)": [79, 82, 87, 117, 121, 125, 146, 150, 160, 167, 167, 176, 179, 185, 189, 193, 195, 197, 210, 214, 223, 226, 228, 249, 251, 252, 256, 261, 263, 281, 289, 301, 305, 336, 338, 370], "q = (1/2, 1/2, 1/2)": [79, 81, 87, 124, 132, 138, 141, 151, 152, 167, 168, 171, 172, 182, 190, 198, 204, 208, 215, 217, 226, 226, 230, 233, 244, 247, 254, 258, 277, 287, 296, 297, 307, 319, 340, 340], "q = (1/2, 1/2, 0)": [81, 88, 90, 120, 127, 140, 151, 155, 163, 166, 178, 188, 189, 195, 203, 204, 208, 211, 217, 221, 227, 228, 234, 238, 247, 250, 254, 260, 262, 270, 284, 286, 294, 306, 334, 361], "q = (0, 0, 1/2)": [82, 82, 95, 107, 108, 135, 135, 170, 170, 176, 178, 179, 186, 194, 202, 204, 204, 206, 208, 211, 224, 234, 235, 239, 254, 254, 264, 267, 267, 268, 278, 286, 287, 292, 358, 389], "q = (1, 0, 1/2) ≡ (0, 1, 1/2)": [83, 85, 90, 136, 137, 145, 150, 152, 154, 155, 163, 181, 195, 198, 212, 212, 223, 224, 224, 227, 227, 228, 230, 239, 243, 244, 244, 249, 258, 266, 294, 296, 301, 307, 317, 329]}, "dispersion_cm-1": {"(ζ, 0, 0)": {"ζ = 0": [0, 0, 0, 103, 110, 112, 166, 167, 167, 171, 175, 179, 180, 186, 193, 201, 208, 213, 215, 220, 223, 238, 240, 249, 256, 258, 263, 271, 272, 274, 284, 287, 289, 309, 337, 386], "ζ = 1/2*": [82, 84, 90, 122, 122, 147, 148, 155, 161, 162, 177, 177, 189, 198, 199, 209, 210, 215, 223, 223, 226, 233, 237, 238, 241, 247, 250, 260, 266, 270, 281, 289, 301, 308, 315, 372], "ζ = 1": [79, 82, 87, 117, 121, 125, 146, 150, 160, 167, 167, 176, 179, 185, 189, 193, 195, 197, 210, 214, 223, 226, 228, 249, 251, 252, 256, 261, 263, 281, 289, 301, 305, 336, 338, 370]}, "(0, ζ, 0)": {"ζ = 0": [0, 0, 0, 103, 109, 113, 166, 167, 167, 170, 175, 179, 180, 187, 193, 200, 210, 212, 220, 222, 223, 227, 243, 249, 256, 259, 263, 271, 272, 274, 284, 288, 291, 309, 338, 385], "ζ = 1/2*": [52, 56, 85, 98, 110, 122, 151, 166, 169, 172, 174, 177, 180, 182, 189, 189, 198, 199, 205, 213, 221, 233, 233, 242, 249, 260, 263, 274, 277, 291, 294, 300, 306, 310, 318, 380], "ζ = 1": [79, 82, 87, 117, 121, 125, 146, 150, 160, 167, 167, 176, 179, 185, 189, 193, 195, 197, 210, 214, 223, 226, 228, 249, 251, 252, 256, 261, 263, 281, 289, 301, 305, 336, 338, 370]}, "(0, 0, ζ)": {"ζ = 0": [0, 0, 0, 106, 109, 110, 166, 167, 167, 170, 175, 179, 180, 186, 193, 200, 208, 213, 214, 220, 223, 240, 242, 249, 256, 257, 263, 271, 272, 274, 284, 289, 290, 309, 330, 390], "ζ = 1/4*": [52, 52, 82, 108, 110, 119, 151, 151, 171, 172, 173, 176, 181, 196, 197, 205, 209, 209, 213, 222, 224, 239, 240, 250, 254, 259, 259, 267, 269, 272, 282, 282, 286, 299, 348, 390], "ζ = 1/2": [82, 82, 95, 107, 108, 135, 135, 170, 170, 176, 178, 179, 186, 194, 202, 204, 204, 206, 208, 211, 224, 234, 235, 239, 254, 254, 264, 267, 267, 268, 278, 286, 287, 292, 358, 389]}}, "density_of_states": {"bin_width_cm-1": 20, "percent_of_modes": [0, 0, 1, 2, 5, 3, 4, 8, 11, 9, 11, 11, 11, 7, 8, 4, 3, 1, 1, 0]}, "mean_frequency_cm-1": 211, "mean_frequency_by_element_cm-1": {"Mg": 216, "Cd": 101, "S": 225}, "debye_temperature_of_the_mean_frequency_K": 404, "widest_gap_cm-1": 0, "zero_point_energy_meV_per_atom": 39.2, "vibrational_free_energy_meV_per_atom": {"50 K": 39, "100 K": 37, "200 K": 23, "298 K": 0, "600 K": -114, "1000 K": -325}, "vibrational_entropy_J_per_K_mol_atoms": {"50 K": 1.5, "100 K": 7.0, "200 K": 18.7, "298 K": 27.3, "600 K": 43.9, "1000 K": 56.5}, "isochoric_heat_capacity_J_per_K_mol_atoms": {"50 K": 3.9, "100 K": 12.6, "200 K": 20.4, "298 K": 22.7, "600 K": 24.4, "1000 K": 24.7}, "isochoric_specific_heat_at_298_K_J_per_g_K": 0.64, "mean_on_site_force_constant_N_per_m": {"Mg": 73, "Cd": 83, "S": 103}, "rms_displacement_along_one_axis_at_298_K_Å": {"Mg": 0.097, "Cd": 0.094, "S": 0.084}, "rms_displacement_along_one_axis_at_0_K_Å": {"Mg": 0.06, "Cd": 0.041, "S": 0.051}, "rms_displacement_by_axis_at_298_K_Å": {"Mg": {"a": 0.097, "b": 0.097, "c": 0.098}, "Cd": {"a": 0.094, "b": 0.093, "c": 0.094}, "S": {"a": 0.084, "b": 0.083, "c": 0.084}}}, "structure": {"cell": {"a": 6.436, "b": 11.143, "c": 6.434, "beta": 109.52}, "sites": [["Mg", "2a", 0, 0, 0], ["Mg", "4g", 0, 0.3349, 0], ["Mg", "4h", 0, 0.1674, 0.5], ["Cd", "2d", 0, 0.5, 0.5], ["S", "4i", 0.244, 0, 0.7561], ["S", "8j", 0.2448, 0.1704, 0.2466]], "relaxed_in": "r²SCAN", "starting_structure": "a calculated one from the Alexandria database"}, "ground_state": {"method": "r²SCAN", "program": "dft", "energy_above_hull_meV_per_atom": 26, "magnetic_order": "none"}, "notes_on_the_results": {"notes": ["The zone's boundary is listed only where a wave doubles the cell. The softest mode there has 85% of its kinetic energy on Cd, and moves the atoms mostly along a. Cd moves furthest.", "The spectrum has no gap wider than 6 cm⁻¹."]}, "run_times": {"this_property": ["r²SCAN single point, 27 runs (12 atoms, 96 k-points): 17 to 32 s each on 4 vCPUs (AMD EPYC), summing to 13 min.", "r²SCAN single point, 72 runs (24 atoms, 48 k-points): 13 to 23 s each on 16 vCPUs (AMD EPYC), summing to 21 min.", "r²SCAN DFPT permittivity and Born charges with their ground state (12 atoms, 80 k-points, further k-points of its own for the field's response): 27 s on 16 vCPUs (AMD EPYC).", "phonopy, phonon spectrum and thermal properties from given force constants (12 atoms): 4 s on 4 vCPUs (AMD EPYC).", "phonopy, phonon density of states from given force constants (12 atoms): 2 s on 4 vCPUs (AMD EPYC).", "phonopy, phonon dispersion from given force constants (12 atoms): 2 s on 4 vCPUs (AMD EPYC).", "Together these used 6.6 vCPU-hours."]}}